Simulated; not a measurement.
{"formula": "Cu2CoSnS4", "space_group": "I-42m", "property": "barrier to an ion's migration", "of": {"ion": "Cu", "charge": 1, "mechanism": "vacancy", "path": "the easiest"}, "method": {"name": "r²SCAN in a supercell, on paths from nudged elastic bands in the learned potential PET-OMat", "program": "The DFT code, with UPET 0.3.1 and ASE 3.30 for the paths", "known_error": ""}, "notes": ["The barrier is the least energy, above the lowest form of one isolated vacancy, at which the hops that were found join into an endless path. The energy to make the vacancy, its binding to other defects, and zero-point motion are left out.", "The supercell has 64 atoms and repeats every 10.8 Å, with the crystal's lattice held. The vacancy is made by removing Cu⁺, against a uniform background charge, so no polaron goes with it.", "The potential's own figures and the size corrections come from structures that the learned potential PET-OMat relaxed and DFT didn't. The potential was trained on PBE, and has no notion of charge.", "Each energy has its own size correction, for the strain between the defect and its periodic copies, which the potential finds in a cell of 320 atoms.", "The search follows a limited number of forms and hops, and can miss a lower path.", "Fixed settings of the search for hops, unless a run says otherwise: BFGS relaxes the defect's forms to 0.015 eV/Å or for 150 steps, whichever comes first. Each hop is first relaxed halfway along, in up to 5 of the roomiest ways past the atoms in between. Only hops that may bear on a barrier, and a few more, get a band, by one of those ways. Another way gets one only if its middle lies below that band's top, so a lower way can be missed. A band starts with 5 to 9 images between its ends, and has springs of 1 eV/Å² and the improved tangent. FIRE moves it to 0.3 eV/Å or for 25 steps, and then, with its top image climbing and looser limits for the others, to 0.04 eV/Å or for 80 steps. A band that passes a resting place is split there. A top image that hasn't settled is then moved on its own, by BFGS. A hop is given up if its ends relax to other places, if over 0.12 eV/Å is left on its top image, or if an atom jumps over 2.2 Å between images. In a larger cell BFGS relaxes each form and saddle to 0.01 eV/Å or for 110 steps, with a saddle kept from moving along its unstable mode, or along its band if none is found. It counts as lost there if its fastest atom's distance to one of its 4 nearest neighbours changes by over 0.3 Å. Any band still running 120 minutes into the search is stopped, and so is any relaxation at 180 minutes.", "Fixed settings of the denser bands in PET-OMat: up to 12 hops that still have no saddle, and may decide the easiest path or the barrier that was asked for, get such bands from two starts, and keep the lower. Those have 7 to 35 images between their ends, whatever number the run has set, and springs of 5 eV/Å². FIRE moves them whole for up to 250 steps, and only then do their top images climb, by BFGS. They are given up 220 minutes into the search, and in this potential the search's other two limits on time are 180 minutes longer than usual.", "Fixed settings of DFT's correction of a hop: it takes up to 10 quasi-Newton steps, which start from the potential's force constants and move no atom over 0.2 Å. They end once the next is predicted to change the energy by under 0.02 eV, or 0.06 after the last that is allowed, and that change is added. A saddle whose first forces reach 0.15 eV/Å (rms) is also tested by a step off it, if any step is left.", "The values leave out spin–orbit coupling.", "The remaining notes are on the crystal's structure and ground state.", "r²SCAN can choose the wrong magnetic order, or give one to a crystal that really has none."], "caution": "Some of these results are doubtful; see the notes after them.", "values": {"barrier_eV": 0.99, "path_crosses_the_crystal": "in the ab plane", "hops_calculated_in_DFT": [{"between": "two Cu sites", "length_Å": 3.81, "direction": "along ⟨110⟩", "saddle_above_the_lowest_form_eV": 0.99}], "neighbours_of_the_moving_ion": {"at_the_limiting_saddle": "3 S at 2.19 to 2.33 Å and 1 Co at 2.59 Å", "nearest_other_atom_there": "S at 3.12 Å", "nearest_S_there_had_they_not_moved": "2.01 to 2.37 Å", "nearest_S_when_it_is_on_its_lattice_site": "4 at 2.29 Å"}, "size_correction_in_the_barrier_eV": -0.01, "by_the_learned_potential_alone": {"barrier_eV": 0.92, "energies_along_the_limiting_hop_without_size_correction_eV": [0.0, 0.19, 0.55, 0.86, 0.93, 0.85, 0.54, 0.19, 0.0], "limiting_hop_bows_by_Å": 0.8}}, "structure": {"cell": {"a": 5.382, "c": 10.712}, "sites": [["Cu", "4d", 0, 0.5, 0.25], ["Co", "2a", 0, 0, 0], ["Sn", "2b", 0, 0, 0.5], ["S", "8i", 0.2369, 0.2369, 0.1315]], "relaxed_in": "r²SCAN", "starting_structure": "a measured one from the Crystallography Open Database"}, "ground_state": {"method": "r²SCAN", "program": "dft", "energy_above_hull_meV_per_atom": 0, "magnetic_order": "antiferromagnetic"}, "notes_on_the_results": {"notes": ["For the vacancy, DFT's energy is that of a structure which the potential relaxed and DFT didn't, since DFT's forces on it were already small.", "The supercell's net moment is 0.0 μB with the vacancy at rest, and 0.0 at the saddle. Each was started from one pattern of spins, and other states of the spins or orbitals, which weren't searched, could shift the barrier.", "On the potential's vacancy and saddle, r²SCAN found forces of 0.07 eV/Å (rms). Relaxing the saddle in r²SCAN moved atoms by up to 0.08 Å. That took 1 step for the saddle.", "Of 3 candidate hops, the potential has a finished band for each. With no correction for the cell's size, it has the limiting hop's top at 0.93 eV. The lowest hops that this calculation left to the potential are one of 5.36 Å along c, with its top at 1.25 eV; one of 5.38 Å along a, at 1.43 eV.", "Joining hops into one network in all three directions takes 1.36 eV, by a calculation that rests partly on structures which only the potential relaxed.", "To the potential this lattice is squeezed, with a mean pressure of 1.5 GPa, which can shift its own values. PET-OMat takes no spins as input, and learned mostly from parallel ones.", "In the supercell the potential has 0.93 eV for the saddle that limits its own easiest path, and on the same structures, with no atom moved, a second potential, MACE-MPA-0, has 0.94 eV.", "The remaining notes are on the crystal's structure and ground state.", "Without a U, the gap in r²SCAN of a compound with moments on an open d shell can be several times too narrow."]}, "run_times": {"this_property": ["The learned potential PET-OMat, relaxations and nudged elastic bands for a vacancy's hops, then single points of the smaller cell in MACE-MPA-0 (63 atoms, at least 3 paths, minima and saddles relaxed again with 319 atoms): 2.9 min on 16 vCPUs (AMD EPYC).", "The learned potential PET-OMat, finite-difference Hessian to precondition DFT's steps, 2 runs (63 atoms): 42 to 43 s each on 4 vCPUs (AMD EPYC).", "r²SCAN single point, 3 runs (63 atoms, 9 k-points, spin-polarised, charged cell): 44 to 63 s each on 16 vCPUs (AMD EPYC), summing to 2.6 min.", "Together these used 93 vCPU-minutes."]}}